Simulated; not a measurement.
{"formula": "Na2ZnSiO4", "space_group": "Pna2_1", "property": "Bader charges", "method": {"name": "r²SCAN, with Bader's analysis of the density", "program": "our DFT code", "known_error": "In our tests on over 100 crystals, our DFT code's and VASP's mean charges of an element differed by 0.01 e in the median, and by about 0.3 e at most, in perchlorates, where our DFT code's match a calculation with all the electrons."}, "notes": ["A Bader charge is not an oxidation state: in a salt it's usually smaller, and in an alloy it also counts how the atoms share the space.", "Our own script averages the atoms' charges, and gives any maximum of the density on a bond between two like atoms of a non-metal or metalloid to those atoms.", "The remaining notes are on the crystal's structure and ground state.", "The gap in r²SCAN is typically 20 to 30% too narrow, by our tests."], "structure": {"cell": {"a": 10.816, "b": 5.229, "c": 7.087}, "sites": [["Na", "4a", 0.0921, 0.2525, 0], ["Na", "4a", 0.1571, 0.7883, 0.2468], ["Zn", "4a", 0.1564, 0.7982, 0.7493], ["Si", "4a", 0.094, 0.3034, 0.498], ["O", "4a", 0.0533, 0.7623, 0.9727], ["O", "4a", 0.1094, 0.6132, 0.5248], ["O", "4a", 0.1455, 0.1649, 0.689], ["O", "4a", 0.1694, 0.2196, 0.3067]], "relaxed_in": "r²SCAN", "starting_structure": "a calculated one from the Materials Project"}, "values": {"mean_charges_e": {"Na": 0.88, "Zn": 1.32, "Si": 3.3, "O": -1.59}, "mean_basin_volumes_Å3": {"Na": 8.7, "Zn": 11.1, "Si": 2.9, "O": 17.2}}, "ground_state": {"method": "r²SCAN", "program": "our DFT code", "energy_above_hull_meV_per_atom": 0, "magnetic_order": "none"}, "run_times": {"this_property": ["Our DFT code, r²SCAN single point with Bader charges (32 atoms, 108 k-points): 29 s on 16 vCPUs (AMD EPYC)."]}}